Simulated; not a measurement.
{"material": "Si₀.₆₈₇₅Ge₀.₃₁₂₅/Si₀.₉₆₈₇₅Ge₀.₀₃₁₂₅ on Si(001)", "family": "junctions of silicon, germanium and tin", "design": {"substrate": "Si", "face": "001", "first": "Si0.6875Ge0.3125", "second": "Si0.96875Ge0.03125"}, "junction": "Si₀.₆₈₇₅Ge₀.₃₁₂₅/Si₀.₉₆₈₇₅Ge₀.₀₃₁₂₅ on Si(001)", "substrate": "Si", "face": "001", "method": "VASP. Each layer is strained to the substrate's lattice and relaxed in r²SCAN+rVV10. Its band edges are HSE06's, plus the shift that spin–orbit coupling gives the valence edge in r²SCAN. A superlattice of the two, relaxed in r²SCAN, lines them up. An alloy's conduction edge is the centre of its lowest unfolded valley. Its valence edge comes from the centre of its cell's three top levels, split again by the standard three-band formula, with its parents' calculated splitting under this strain and the cell's own strength of spin–orbit coupling.", "check_against_measurements": {"summary": "Against 19 measured junctions on (001), the barrier for holes missed by 0.10 eV on average, which passed narrowly. Most were measured by only one laboratory each, 17 have pure silicon as one side, and only three differ in tin, by up to 10%. The four barriers for electrons all join silicon to alloys with at most 35% germanium, so those in germanium-rich or tin alloys are unchecked, as are junctions of germanium with its tin alloys, the (110) face and the gaps.", "properties": {"barrier for holes": {"bar": "met", "least_change_taken_as_resolved": "0.2 eV"}, "barrier for electrons": {"bar": "missed, with only four measured junctions against the six needed, though those were 0.05 eV off on average", "least_change_taken_as_resolved": "0.2 eV"}}}, "limits": "The atoms are at rest and the interfaces abrupt. Each layer is taken as coherent and uniform, whether or not it could be grown so. This method's gaps are mostly too small, by up to about 0.3 eV in cubic III–V compounds, 0.5 in cubic II–VI ones and 0.9 in ZnO, so it can close a narrow gap that is really open. Against the centre of the top levels in cells of 256 atoms, in r²SCAN without spin–orbit coupling, an alloy's valence edge was mostly within 0.04 eV, but up to 0.12 too low in alloys of very unlike anions, whose highest, partly localised level lay up to 0.18 above it. The small cell also mixes the valleys, so the conduction edge can lie 0.3 eV above the cell's lowest level, and is then uncertain by about 0.1.", "definition": "A barrier is the step in energy that a carrier meets in passing from the first layer into the second, as the mean of the superlattice's two interfaces. For electrons it is the second layer's conduction edge less the first's, and for holes the first layer's valence edge less the second's.", "barriers_eV": {"HSE06": {"electrons": -0.092, "holes": 0.268}, "HSE06 with spin–orbit coupling": {"electrons": -0.092, "holes": 0.294}}, "alignment_as_calculated": "of type II, with electrons in the second layer and holes in the first, whose edges lie 0.80 eV apart, though its smaller barrier is near enough to zero for the method's error to change the type", "first_layer": {"material": "Si0.6875Ge0.3125", "cell": "one special quasirandom structure of 32 atoms", "unstrained_a_by_Vegards_law_A": 5.5, "mean_strain_in_plane_percent": -1.24, "strain_along_growth_axis_percent": 0.69, "mean_tensile_stress_in_plane_GPa": -2.0, "mean_bond_lengths_A": {"Ge–Ge": 2.417, "Si–Ge": 2.381, "Si–Si": 2.345}, "band_gap_eV": {"HSE06": 0.94, "HSE06 with spin–orbit coupling": 0.896}, "HSE06_valleys_above_conduction_edge_eV": {"Δ": [0.0, 0.0, 0.15], "X": [0.12, 0.11, 0.25], "L": [0.8, 0.81, 0.81, 0.8], "Γ": [2.15]}, "splitting_of_top_two_valence_bands_from_its_parents_under_this_strain_eV": 0.064, "small_cells_own_highest_level_above_the_valence_edge_eV": -0.001, "structure_before_relaxing": {"cell_A": [[7.682, 0.0, 0.0], [0.0, 7.682, 0.0], [0.0, 0.0, 11.129]], "symbols": ["Si", "Si", "Ge", "Si", "Ge", "Si", "Si", "Si", "Si", "Si", "Si", "Si", "Si", "Ge", "Si", "Si", "Ge", "Si", "Ge", "Si", "Si", "Si", "Si", "Si", "Si", "Ge", "Ge", "Ge", "Ge", "Ge", "Si", "Si"], "positions_A": [[0.0, 0.0, 0.696], [1.92, 0.0, 2.087], [1.92, 1.92, 3.478], [0.0, 1.92, 4.869], [0.0, 0.0, 6.26], [1.92, 0.0, 7.651], [1.92, 1.92, 9.043], [0.0, 1.92, 10.434], [0.0, 3.841, 0.696], [1.92, 3.841, 2.087], [1.92, 5.762, 3.478], [0.0, 5.762, 4.869], [0.0, 3.841, 6.26], [1.92, 3.841, 7.651], [1.92, 5.762, 9.043], [0.0, 5.762, 10.434], [3.841, 0.0, 0.696], [5.762, 0.0, 2.087], [5.762, 1.92, 3.478], [3.841, 1.92, 4.869], [3.841, 0.0, 6.26], [5.762, 0.0, 7.651], [5.762, 1.92, 9.043], [3.841, 1.92, 10.434], [3.841, 3.841, 0.696], [5.762, 3.841, 2.087], [5.762, 5.762, 3.478], [3.841, 5.762, 4.869], [3.841, 3.841, 6.26], [5.762, 3.841, 7.651], [5.762, 5.762, 9.043], [3.841, 5.762, 10.434]]}, "structure_after_relaxing": {"cell_A": [[7.682, 0.0, 0.0], [0.0, 7.682, 0.0], [0.0, 0.0, 11.075]], "symbols": ["Si", "Si", "Ge", "Si", "Ge", "Si", "Si", "Si", "Si", "Si", "Si", "Si", "Si", "Ge", "Si", "Si", "Ge", "Si", "Ge", "Si", "Si", "Si", "Si", "Si", "Si", "Ge", "Ge", "Ge", "Ge", "Ge", "Si", "Si"], "positions_A": [[0.004, 0.001, 0.683], [1.889, -0.02, 2.068], [1.917, 1.92, 3.451], [0.005, 1.936, 4.865], [0.007, -0.003, 6.252], [1.94, 0.004, 7.65], [1.914, 1.896, 9.023], [0.007, 1.907, 10.388], [0.027, 3.84, 0.651], [1.919, 3.86, 2.045], [1.892, 5.761, 3.428], [0.029, 5.745, 4.845], [0.005, 3.844, 6.205], [1.888, 3.838, 7.645], [1.917, 5.787, 9.018], [0.003, 5.776, 10.384], [3.837, -0.004, 0.689], [5.793, 0.004, 2.048], [5.765, 1.894, 3.474], [3.836, 1.886, 4.861], [3.834, 0.021, 6.273], [5.742, 0.0, 7.646], [5.768, 1.901, 9.028], [3.833, 1.936, 10.369], [3.811, 3.844, 0.655], [5.76, 3.836, 2.023], [5.791, 5.785, 3.45], [3.811, 5.799, 4.839], [3.839, 3.821, 6.224], [5.796, 3.842, 7.639], [5.765, 5.783, 9.023], [3.837, 5.745, 10.363]]}}, "second_layer": {"material": "Si0.96875Ge0.03125", "cell": "one special quasirandom structure of 32 atoms", "unstrained_a_by_Vegards_law_A": 5.439, "mean_strain_in_plane_percent": -0.13, "strain_along_growth_axis_percent": 0.04, "mean_tensile_stress_in_plane_GPa": -0.2, "mean_bond_lengths_A": {"Si–Ge": 2.384, "Si–Si": 2.351}, "band_gap_eV": {"HSE06": 1.116, "HSE06 with spin–orbit coupling": 1.097}, "HSE06_valleys_above_conduction_edge_eV": {"Δ": [0.0, 0.0, 0.01], "X": [0.12, 0.12, 0.14], "L": [1.07, 1.07, 1.07, 1.07], "Γ": [2.16]}, "splitting_of_top_two_valence_bands_from_its_parents_under_this_strain_eV": 0.011, "small_cells_own_highest_level_above_the_valence_edge_eV": -0.001, "structure_before_relaxing": {"cell_A": [[7.682, 0.0, 0.0], [0.0, 7.682, 0.0], [0.0, 0.0, 10.891]], "symbols": ["Si", "Si", "Si", "Si", "Si", "Si", "Si", "Si", "Si", "Si", "Si", "Si", "Si", "Si", "Si", "Si", "Si", "Si", "Si", "Si", "Si", "Si", "Si", "Si", "Si", "Si", "Si", "Si", "Si", "Ge", "Si", "Si"], "positions_A": [[0.0, 0.0, 0.681], [1.92, 0.0, 2.042], [1.92, 1.92, 3.403], [0.0, 1.92, 4.765], [0.0, 0.0, 6.126], [1.92, 0.0, 7.488], [1.92, 1.92, 8.849], [0.0, 1.92, 10.21], [0.0, 3.841, 0.681], [1.92, 3.841, 2.042], [1.92, 5.762, 3.403], [0.0, 5.762, 4.765], [0.0, 3.841, 6.126], [1.92, 3.841, 7.488], [1.92, 5.762, 8.849], [0.0, 5.762, 10.21], [3.841, 0.0, 0.681], [5.762, 0.0, 2.042], [5.762, 1.92, 3.403], [3.841, 1.92, 4.765], [3.841, 0.0, 6.126], [5.762, 0.0, 7.488], [5.762, 1.92, 8.849], [3.841, 1.92, 10.21], [3.841, 3.841, 0.681], [5.762, 3.841, 2.042], [5.762, 5.762, 3.403], [3.841, 5.762, 4.765], [3.841, 3.841, 6.126], [5.762, 3.841, 7.488], [5.762, 5.762, 8.849], [3.841, 5.762, 10.21]]}, "structure_after_relaxing": {"cell_A": [[7.682, 0.0, 0.0], [0.0, 7.682, 0.0], [0.0, 0.0, 10.882]], "symbols": ["Si", "Si", "Si", "Si", "Si", "Si", "Si", "Si", "Si", "Si", "Si", "Si", "Si", "Si", "Si", "Si", "Si", "Si", "Si", "Si", "Si", "Si", "Si", "Si", "Si", "Si", "Si", "Si", "Si", "Ge", "Si", "Si"], "positions_A": [[0.003, 0.0, 0.685], [1.92, 0.0, 2.04], [1.92, 1.917, 3.396], [0.004, 1.917, 4.756], [0.001, -0.0, 6.122], [1.92, 0.0, 7.482], [1.92, 1.92, 8.841], [0.004, 1.917, 10.207], [-0.0, 3.841, 0.68], [1.92, 3.841, 2.04], [1.92, 5.765, 3.396], [0.004, 5.765, 4.756], [0.024, 3.841, 6.102], [1.92, 3.841, 7.481], [1.92, 5.762, 8.841], [0.004, 5.765, 10.207], [3.838, 0.0, 0.685], [5.762, 0.0, 2.041], [5.762, 1.921, 3.401], [3.837, 1.917, 4.756], [3.84, -0.0, 6.122], [5.762, -0.0, 7.483], [5.762, 1.897, 8.862], [3.837, 1.917, 10.207], [3.841, 3.841, 0.68], [5.762, 3.841, 2.04], [5.762, 5.761, 3.401], [3.837, 5.765, 4.756], [3.817, 3.841, 6.102], [5.762, 3.841, 7.482], [5.762, 5.785, 8.862], [3.837, 5.765, 10.207]]}}, "superlattice_before_relaxing": {"cell_A": [[7.682, 0.0, 0.0], [0.0, 7.682, 0.0], [0.0, 0.0, 32.937]], "symbols": ["Si", "Si", "Ge", "Si", "Ge", "Si", "Si", "Si", "Si", "Si", "Si", "Si", "Si", "Ge", "Si", "Si", "Ge", "Si", "Ge", "Si", "Si", "Si", "Si", "Si", "Si", "Ge", "Ge", "Ge", "Ge", "Ge", "Si", "Si", "Si", "Si", "Ge", "Si", "Si", "Si", "Si", "Si", "Ge", "Si", "Ge", "Si", "Si", "Ge", "Ge", "Ge", "Si", "Si", "Si", "Si", "Si", "Si", "Si", "Si", "Si", "Si", "Si", "Si", "Si", "Si", "Si", "Si", "Si", "Si", "Si", "Si", "Si", "Si", "Si", "Si", "Si", "Si", "Si", "Si", "Si", "Ge", "Si", "Si", "Si", "Si", "Si", "Si", "Si", "Si", "Si", "Si", "Si", "Si", "Si", "Si", "Si", "Si", "Si", "Si"], "positions_A": [[0.004, 0.001, 0.683], [1.889, 7.662, 2.068], [1.917, 1.92, 3.451], [0.005, 1.936, 4.865], [0.007, 7.679, 6.252], [1.94, 0.004, 7.65], [1.914, 1.896, 9.023], [0.007, 1.907, 10.388], [0.027, 3.84, 0.651], [1.919, 3.86, 2.045], [1.892, 5.761, 3.428], [0.029, 5.745, 4.845], [0.005, 3.844, 6.205], [1.888, 3.838, 7.645], [1.917, 5.787, 9.018], [0.003, 5.776, 10.384], [3.837, 7.678, 0.689], [5.793, 0.004, 2.048], [5.765, 1.894, 3.474], [3.836, 1.886, 4.861], [3.834, 0.021, 6.273], [5.742, 0.0, 7.646], [5.768, 1.901, 9.028], [3.833, 1.936, 10.369], [3.811, 3.844, 0.655], [5.76, 3.836, 2.023], [5.791, 5.785, 3.45], [3.811, 5.799, 4.839], [3.839, 3.821, 6.224], [5.796, 3.842, 7.639], [5.765, 5.783, 9.023], [3.837, 5.745, 10.363], [0.004, 0.001, 11.758], [1.889, 7.662, 13.143], [1.917, 1.92, 14.526], [0.005, 1.936, 15.94], [0.027, 3.84, 11.727], [1.919, 3.86, 13.121], [1.892, 5.761, 14.504], [0.029, 5.745, 15.92], [3.837, 7.678, 11.764], [5.793, 0.004, 13.123], [5.765, 1.894, 14.549], [3.836, 1.886, 15.936], [3.811, 3.844, 11.731], [5.76, 3.836, 13.099], [5.791, 5.785, 14.525], [3.811, 5.799, 15.914], [0.003, 0.0, 17.298], [1.92, 0.0, 18.653], [1.92, 1.917, 20.009], [0.004, 1.917, 21.369], [0.001, 0.0, 22.735], [1.92, 0.0, 24.095], [1.92, 1.92, 25.454], [0.004, 1.917, 26.82], [7.682, 3.841, 17.293], [1.92, 3.841, 18.653], [1.92, 5.765, 20.009], [0.004, 5.765, 21.369], [0.024, 3.841, 22.715], [1.92, 3.841, 24.094], [1.92, 5.762, 25.454], [0.004, 5.765, 26.82], [3.838, 0.0, 17.298], [5.762, 0.0, 18.654], [5.762, 1.921, 20.014], [3.837, 1.917, 21.369], [3.84, 0.0, 22.735], [5.762, 7.682, 24.096], [5.762, 1.897, 25.475], [3.837, 1.917, 26.82], [3.841, 3.841, 17.293], [5.762, 3.841, 18.653], [5.762, 5.761, 20.014], [3.837, 5.765, 21.369], [3.817, 3.841, 22.715], [5.762, 3.841, 24.095], [5.762, 5.785, 25.475], [3.837, 5.765, 26.82], [0.003, 0.0, 28.181], [1.92, 0.0, 29.536], [1.92, 1.917, 30.891], [0.004, 1.917, 32.252], [7.682, 3.841, 28.175], [1.92, 3.841, 29.535], [1.92, 5.765, 30.891], [0.004, 5.765, 32.252], [3.838, 0.0, 28.181], [5.762, 0.0, 29.537], [5.762, 1.921, 30.897], [3.837, 1.917, 32.252], [3.841, 3.841, 28.175], [5.762, 3.841, 29.536], [5.762, 5.761, 30.897], [3.837, 5.765, 32.252]]}, "superlattice_after_relaxing": {"cell_A": [[7.682, 0.0, 0.0], [0.0, 7.682, 0.0], [0.0, 0.0, 32.937]], "symbols": ["Si", "Si", "Ge", "Si", "Ge", "Si", "Si", "Si", "Si", "Si", "Si", "Si", "Si", "Ge", "Si", "Si", "Ge", "Si", "Ge", "Si", "Si", "Si", "Si", "Si", "Si", "Ge", "Ge", "Ge", "Ge", "Ge", "Si", "Si", "Si", "Si", "Ge", "Si", "Si", "Si", "Si", "Si", "Ge", "Si", "Ge", "Si", "Si", "Ge", "Ge", "Ge", "Si", "Si", "Si", "Si", "Si", "Si", "Si", "Si", "Si", "Si", "Si", "Si", "Si", "Si", "Si", "Si", "Si", "Si", "Si", "Si", "Si", "Si", "Si", "Si", "Si", "Si", "Si", "Si", "Si", "Ge", "Si", "Si", "Si", "Si", "Si", "Si", "Si", "Si", "Si", "Si", "Si", "Si", "Si", "Si", "Si", "Si", "Si", "Si"], "positions_A": [[0.005, 0.002, 0.67], [1.885, 7.663, 2.066], [1.916, 1.918, 3.455], [0.005, 1.935, 4.869], [0.007, 7.679, 6.258], [1.94, 0.004, 7.654], [1.914, 1.895, 9.027], [0.007, 1.905, 10.391], [0.028, 3.839, 0.665], [1.92, 3.86, 2.054], [1.891, 5.763, 3.431], [0.029, 5.747, 4.848], [0.005, 3.844, 6.207], [1.888, 3.838, 7.649], [1.917, 5.788, 9.022], [0.004, 5.778, 10.386], [3.836, 7.678, 0.689], [5.797, 0.004, 2.044], [5.766, 1.892, 3.477], [3.836, 1.883, 4.864], [3.834, 0.021, 6.278], [5.742, 0.001, 7.65], [5.768, 1.9, 9.032], [3.833, 1.936, 10.371], [3.81, 3.844, 0.663], [5.759, 3.835, 2.03], [5.793, 5.788, 3.452], [3.811, 5.803, 4.84], [3.838, 3.821, 6.226], [5.796, 3.842, 7.643], [5.765, 5.784, 9.027], [3.837, 5.746, 10.366], [0.005, 0.0, 11.766], [1.892, 7.663, 13.152], [1.917, 1.927, 14.53], [0.006, 1.925, 15.95], [0.028, 3.841, 11.723], [1.916, 3.86, 13.117], [1.891, 5.754, 14.506], [0.03, 5.756, 15.928], [3.837, 7.679, 11.768], [5.791, 0.004, 13.131], [5.766, 1.901, 14.554], [3.836, 1.919, 15.943], [3.811, 3.844, 11.731], [5.764, 3.835, 13.095], [5.794, 5.778, 14.528], [3.811, 5.765, 15.919], [0.009, -0.003, 17.288], [1.915, 0.004, 18.658], [1.918, 1.917, 20.015], [0.002, 1.916, 21.372], [-0.0, -0.001, 22.735], [1.921, -0.0, 24.092], [1.921, 1.919, 25.451], [0.003, 1.915, 26.815], [7.687, 3.844, 17.296], [1.92, 3.837, 18.661], [1.921, 5.766, 20.009], [0.003, 5.766, 21.368], [0.023, 3.842, 22.713], [1.921, 3.841, 24.091], [1.921, 5.762, 25.451], [0.003, 5.766, 26.816], [3.833, 0.021, 17.309], [5.768, -0.001, 18.649], [5.765, 1.92, 20.01], [3.84, 1.916, 21.367], [3.841, -0.0, 22.733], [5.761, 7.681, 24.094], [5.761, 1.896, 25.472], [3.837, 1.916, 26.817], [3.837, 3.823, 17.306], [5.763, 3.843, 18.652], [5.762, 5.762, 20.012], [3.838, 5.765, 21.367], [3.818, 3.841, 22.712], [5.761, 3.841, 24.093], [5.761, 5.785, 25.472], [3.838, 5.765, 26.817], [0.002, -0.0, 28.177], [1.92, -0.001, 29.53], [1.918, 1.921, 30.877], [0.009, 1.921, 32.246], [7.681, 3.84, 28.165], [1.918, 3.841, 29.522], [1.916, 5.76, 30.88], [0.004, 5.76, 32.248], [3.838, -0.0, 28.178], [5.761, 0.001, 29.535], [5.763, 1.925, 30.893], [3.831, 1.939, 32.236], [3.842, 3.841, 28.169], [5.764, 3.839, 29.526], [5.765, 5.756, 30.887], [3.836, 5.742, 32.229]]}, "run_times": ["r²SCAN+rVV10 relaxation of a strained layer in VASP, 2 runs (32 atoms): 702 to 845 s each on 16 vCPUs (AMD EPYC, Intel Xeon).", "r²SCAN and HSE06 levels of a strained layer in VASP, 2 runs (32 atoms): 730 to 1,173 s each on 16 vCPUs (AMD EPYC).", "r²SCAN levels of a strained layer, without and with spin–orbit coupling, in VASP, 2 runs (32 atoms): 376 to 397 s each on 16 vCPUs (AMD EPYC, Intel Xeon).", "r²SCAN relaxation of the superlattice in VASP (96 atoms): 260 s on 60 vCPUs (Intel Xeon)."]}